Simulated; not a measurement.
{"formula": "YFe4P2", "space_group": "P4_2/mnm", "property": "orbital make-up of the electronic states", "method": {"name": "r²SCAN, with Löwdin's projections of the states", "program": "our DFT code", "known_error": "In our tests on 61 crystals, our DFT code and VASP agreed within 0.05 eV on a centre and 1 point on a share nine times in ten, but another choice of orbitals often changes a share by 10 to 60% of itself, and typically moves a centre by 0.1 eV, or by 0.3 for an early metal's d and 0.7 for a metal's p."}, "notes": ["Our DFT code projects the states on free atoms' orbitals, made orthogonal by Löwdin's method, and our own script averages over energy, so counts and shares are approximate.", "A shell's centre is the mean energy of the middle 80% of its filled states, over all its element's atoms, and its marks are the means around their 10% and 90% points. Its count includes its share of the bonds, so a formally empty shell has one too.", "Energies are from the Fermi level, and states are counted down to −12 eV, or −17 for Y 4d and P 3p. A shell may have gaps between its marks, so its centre is a mean and needn't be a level. Weight in a distant band can pull a mark far out, and the centre too.", "Densities of states are of both spins, and are converged to about 5%, except beside narrow peaks and in dips. Those at the Fermi level are averaged over about 0.1 eV, so beside a steep edge they take in its tail.", "The rest of the states lies in shells that aren't named, such as most elements' outer s, or in no orbital, as between the atoms. Most metals' empty p shells aren't projected on, so their neighbours' counts and shares take in part of that weight.", "The d shell of Y is wide enough to take in part of the neighbours' states, so its weight in the filled states and at the Fermi level can be too high.", "The remaining notes are on the crystal's structure and ground state.", "r²SCAN puts the magnetic metals Cr, Fe and Co too low in energy beside many of their compounds, so one that has been made can seem unstable, most of all where that element is among its competing phases.", "r²SCAN can give a metal moments that are too large, or that the real one lacks, and can choose the wrong order."], "structure": {"cell": {"a": 7.343, "c": 3.604}, "sites": [["Y", "2a", 0, 0, 0], ["Fe", "8i", 0.1583, 0.5838, 0], ["P", "4f", 0.2852, 0.2852, 0]], "relaxed_in": "r²SCAN", "starting_structure": "a calculated one, made by putting other elements into a structure from the Materials Project or the Crystallography Open Database and relaxing it with the learned potential PET-OMat"}, "values": {"filled_shells": {"Y 4d": {"electrons_per_atom": 2.4, "centre_eV": -3.12, "lower_mark_eV": null, "upper_mark_eV": -0.8}, "Fe 3d": {"electrons_per_atom": 6.7, "centre_eV": -2.86, "lower_mark_eV": -5.1, "upper_mark_eV": -0.9}, "P 3p": {"electrons_per_atom": 4.0, "centre_eV": -4.73, "lower_mark_eV": -6.7, "upper_mark_eV": -1.4}}, "states_at_the_fermi_level_per_eV_per_atom": 0.49, "mean_states_per_eV_per_atom_in_ranges_from_the_fermi_level": {"−1.5 to 0 eV": 0.73, "−0.3 to 0 eV": 0.39, "0 to 0.3 eV": 0.55, "0 to 1.5 eV": 0.71}, "shares_at_the_fermi_level_percent": {"Fe 3d": 80, "P 3p": 7, "Y 4d": 7, "the rest": 7}, "states_at_the_fermi_level_per_eV_per_atom_of_its_element": {"Y 4d": 0.22, "Fe 3d": 0.68, "P 3p": 0.11}}, "ground_state": {"method": "r²SCAN", "program": "our DFT code", "energy_above_hull_meV_per_atom": 40, "magnetic_order": "ferromagnetic"}, "notes_on_the_results": {"notes": ["Part of Y 4d lies far down, among the s bands, which pull its lower mark down to −9.3 eV, so that isn't given as a value.", "Within 1.5 eV of the Fermi level the density of states, per eV and atom and averaged over about 0.1 eV, is highest (1.19) at −1.25 eV. Within 1.5 eV of the Fermi level it is lowest (0.36) at −0.15 eV."]}, "run_times": {"this_property": ["Our DFT code, r²SCAN single point with density of states (14 atoms, 250 k-points, 1,458-point k-mesh for the density of states, spin-polarised): 48 s on 16 vCPUs (AMD EPYC)."]}}